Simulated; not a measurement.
{"formula": "TlBiO2", "space_group": "C2/c", "property": "refractive index and optical absorption", "method": {"name": "r²SCAN+rVV10 by independent particles, moved to HSE06's gap, without excitons, local fields, phonons or spin–orbit coupling", "program": "dft", "known_error": "In our tests on 54 crystals with direct gaps over 1.2 eV, it missed the refractive index measured below the gap by 3% on average, while Abbe numbers were about a quarter too high, and absorption near the edge was often only half the measured."}, "notes": ["Local fields would lower the index and the absorption most for light polarised perpendicular to its layers. In our tests on four layered semiconductors, that index less the one within the layers was 0.2 to 0.6 too high, so a large birefringence may be half the real one, and a small one many times too small or of the wrong sign. If p, d or f levels of Tl and Bi form a band edge, spin–orbit coupling mixes them, which can brighten a weak or forbidden transition, though not one that parity forbids, and can shrink the spread between polarisations.", "The onsets share the error of HSE06's gap. In our tests on 150 semiconductors to which it gave 1 to 4 eV, HSE06 missed the measured gap by 0.3 eV on average, and was up to about 1 eV too narrow in ionic ones.", "Coordinates of k are in the reciprocal axes of the conventional cell.", "The remaining notes are on the crystal's structure and ground state.", "The gap in r²SCAN+rVV10 is typically 20 to 30% too narrow, by our tests."], "caution": "Some of these results are doubtful; see the notes after them.", "values": {"refractive_index_at_long_wavelengths": 2.39, "electronic_permittivity": 5.73, "refractive_index_at_589_nm": 2.56, "refractive_index_at_589_nm_by_polarisation": {"along b": 2.43, "at 14° from a": 2.59, "at 26° from c": 2.65}, "birefringence_at_long_wavelengths": 0.173, "birefringence_at_589_nm": 0.222, "abbe_number": null, "onset_of_direct_absorption_at_1_per_μm_eV": 2.92, "onset_above_band_gap_eV": 1.16, "onset_of_direct_absorption_at_10_per_μm_eV": 3.49, "direct_absorption_at_589_nm_per_μm": 0, "efficiency_of_an_ideal_solar_cell_0.5_μm_thick_by_direct_absorption_percent": 3.3}, "structure": {"cell": {"a": 7.551, "b": 10.103, "c": 5.611, "beta": 130.24}, "sites": [["Tl", "4e", 0, 0.1412, 0.25], ["Bi", "4e", 0, 0.599, 0.25], ["O", "8f", 0.2283, 0.4847, 0.2302]], "relaxed_in": "r²SCAN+rVV10", "starting_structure": "a calculated one, made by putting other elements into a structure from the Materials Project or the Crystallography Open Database and relaxing it with the learned potential PET-OMat"}, "ground_state": {"method": "r²SCAN+rVV10", "program": "dft", "energy_above_hull_meV_per_atom": 31, "magnetic_order": "none"}, "notes_on_the_results": {"notes": ["Every transition is moved up by 0.53 eV, which makes the least direct gap 2.77 eV, as in HSE06. The band gap in HSE06 is 1.76 eV, and without phonons nothing is absorbed between the two.", "The transition across r²SCAN+rVV10's least direct gap, at a point near k = (0, 0.76, 0), is weak: its Kane energy 2|p|²/m is 0.36 eV, as a mean over polarisations. The first transition at that point whose mean Kane energy is 1 eV or more lies 0.50 eV higher.", "Some polarisation reaches 1 per μm at 2.79 eV, and at 3.17 eV all of them do, a spread of 0.39 eV. The first polarisation lies nearly perpendicular to the bc plane and the last along b, 90° apart.", "Up to 10 eV, the mean ε₂, smoothed by 0.1 eV, has a peak of 9.4 at 5.1 eV.", "The mean index rises by 0.1513 from 656 to 486 nm, for an Abbe number of 10.3, which doesn't count, since with phonons the crystal would absorb some of that light across its indirect gap.", "Sunlight (AM1.5G) offers 20.8 mA/cm² above the band gap of 1.76 eV, of which a film 500 nm thick on a mirror, with no reflection at its front, absorbs 2.6 by direct transitions. With only the radiative loss of a perfect absorber with that gap, a film's efficiency would be 3.3%. With so indirect a gap a real film also absorbs with a phonon's help, as silicon does, and could be far more efficient.", "Spin–orbit coupling, which is left out, narrows the least direct gap by 0.06 eV, and may move the onsets by as much.", "The remaining notes are on the crystal's structure and ground state.", "The crystal lies 31 meV per atom above another structure of this formula, one from our own calculations in space group I-4."]}, "run_times": {"this_property": ["HSE06 single point with band energies (8 atoms, 90 k-points, bands at 5 k-points): 11 s on 16 vCPUs (AMD EPYC).", "r²SCAN+rVV10 single point with independent-particle optics (8 atoms, 5×5×5 k-mesh, 72 bands, k·p interpolation between the k-points): 61 s on 4 vCPUs (Intel Xeon).", "r²SCAN+rVV10 single point with independent-particle optics (8 atoms, 5×5×5 k-mesh, 1 k-point for the optics, 14 empty bands): 25 s on 4 vCPUs (Intel Xeon).", "Together these used 8.7 vCPU-minutes."]}}